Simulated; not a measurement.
{"formula": "Au3In", "space_group": "P6_3/mmc", "property": "Bader charges", "method": {"name": "r²SCAN, with Bader's analysis of the density", "program": "our DFT code", "known_error": "In our tests on over 100 crystals, our DFT code's and VASP's mean charges of an element differed by 0.01 e in the median, and by about 0.3 e at most, in perchlorates, where our DFT code's match a calculation with all the electrons."}, "notes": ["A Bader charge is not an oxidation state: in a salt it's usually smaller, and in an alloy it also counts how the atoms share the space.", "Our own script averages the atoms' charges, and gives any maximum of the density on a bond between two like atoms of a non-metal or metalloid to those atoms.", "Electrons between the atoms, as in an electride, count as an atom's unless the density has a maximum there.", "The values leave out spin–orbit coupling."], "values": {"mean_charges_e": {"Au": -0.31, "In": 0.93}, "mean_basin_volumes_Å3": {"Au": 19.5, "In": 15.4}}, "structure": {"cell": {"a": 6.047, "c": 4.663}, "sites": [["Au", "6h", 0.8338, 0.6676, 0.25], ["In", "2c", "1/3", "2/3", 0.25]], "relaxed_in": "r²SCAN", "starting_structure": "a calculated one from the Alexandria database"}, "ground_state": {"method": "r²SCAN", "program": "our DFT code", "energy_above_hull_meV_per_atom": 9, "magnetic_order": "none"}, "notes_on_the_results": {"notes": ["The remaining notes are on the crystal's structure and ground state.", "Another structure of this formula, a measured one (COD 1510500) in space group Pmmn, lies 8 meV per atom below the crystal."]}, "run_times": {"this_property": ["Our DFT code, r²SCAN single point with Bader charges (8 atoms, 704 k-points): 14 s on 4 vCPUs (AMD EPYC)."]}}